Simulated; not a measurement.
{"formula": "Ba2TaO3N", "space_group": "Cmcm", "property": "lattice thermal conductivity", "of": {"temperature_K": 300}, "method": {"name": "harmonic phonons by finite displacements in r²SCAN", "program": "Our DFT code for the forces and phonopy 4.13 for the interpolation, with our own scripts for the force constants and sums", "known_error": "In our tests of r²SCAN, 11 of 136 crystals with a measured structure had an imaginary mode, and in 7 crystals whose lowest mode was at 20i to 73i cm⁻¹, VASP's lay within 9 cm⁻¹ of it."}, "notes": ["Wavevectors q are in the reciprocal axes of the conventional cell.", "The values leave out spin–orbit coupling.", "The remaining notes are on the crystal's structure and ground state.", "The gap in r²SCAN is typically 20 to 30% too narrow, by our tests."], "caution": "Some of these results are doubtful; see the notes after them.", "values": {"conductivity_W_per_m_K": null}, "structure": {"cell": {"a": 13.396, "b": 5.854, "c": 5.817}, "sites": [["Ba", "8g", 0.1454, 0.2383, 0.25], ["Ta", "4c", 0, 0.7306, 0.25], ["O", "4a", 0, 0, 0], ["O", "8g", 0.1504, 0.7615, 0.25], ["N", "4b", 0, 0.5, 0]], "relaxed_in": "r²SCAN", "starting_structure": "a calculated one from the Open Quantum Materials Database"}, "ground_state": {"method": "r²SCAN", "program": "our DFT code", "energy_above_hull_meV_per_atom": 0, "magnetic_order": "none"}, "notes_on_the_results": {"notes": ["No conductivity was calculated, since the Boltzmann equation needs every phonon to be real.", "There are imaginary modes at 2 of the 6 wavevectors that were calculated. The lowest calculated mode is 62i cm⁻¹ at the zone-boundary point q = (1, 0, 0). It has 47% of its kinetic energy on O and 45% on Ta, and moves the atoms mostly along c. O moves furthest. So the crystal would distort at 0 K, unless zero-point motion prevents it. Heat can make such a structure stable, which harmonic phonons can't show."]}, "run_times": {"this_property": ["Our DFT code, r²SCAN single point (14 atoms, 128 k-points): 13 s on 4 vCPUs (AMD EPYC).", "Our DFT code, r²SCAN single point, 63 runs: from 10 s (14 atoms, 128 k-points) to 26 s (28 atoms, 64 k-points) on 16 vCPUs (AMD EPYC), summing to 20 min.", "Our DFT code, r²SCAN DFPT permittivity and Born charges with their ground state (14 atoms, 120 k-points, 675-point k-mesh for the density and further k-points of its own for the field's response): 82 s on 16 vCPUs (AMD EPYC).", "phonopy, phonon spectrum and thermal properties from given force constants (14 atoms): 4 s on 4 vCPUs (AMD EPYC).", "phonopy, phonon density of states from given force constants (14 atoms): 3 s on 4 vCPUs (AMD EPYC).", "Together these used 5.8 vCPU-hours."]}}